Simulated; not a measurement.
{"case": "Si in place of Al or Ga at the interface of Al₀.₅Ga₀.₅As on GaAs(001)", "method": "The results below are calculated by density functional theory, and not measured. Each follows the name of its functional. The learned potential PET-MAD relaxed 94 starting structures. From its lowest and displacements of the best, r²SCAN in our DFT code (PAW, 500 eV, Gaussian smearing of 0.1 eV) relaxed 20 to 0.02 eV/Å on a shifted 3×3 k-mesh, and gave the listed sites' values on 7×7. The cell keeps the clean superlattice's size. HSE06, also in our DFT code, ran on the whole cell at r²SCAN's structures. Its value is its difference from r²SCAN on 2×2, added to r²SCAN's. Taking that on 2×2 with another shift instead moves the energies and shifts that are given by up to 0.03 eV. Band edges are the bulk crystal's in the same functional, placed in the cell by the potential at its atoms. For the lower density, only each region's lowest site, and any undistorted rival of a distorted one, were relaxed again by r²SCAN in a wider cell, with spin where they had it and values on 4×4. The meshes leave a change of under about 0.03 eV between the densities unresolved. A site has spin only where a moment is given. Nothing has spin–orbit coupling.", "check_against_measurements": "Eight partition energies, of B, P and As between Si or Ge and SiGe and of Be and Zn at junctions on GaAs and InP, were compared with values worked out from measured concentrations, after scaling to the measured alloy where that differed. r²SCAN had the preferred side right in all eight and missed them by 0.05 eV (root mean square), and HSE06 by 0.07 eV, against 0.12 eV for guessing no preference. Arsenic was tested only against Ge, and the values on Si are means over two ordered alloys, of which that with 25% Ge gave P no preference. No measurement tested the segregation energies to the interface itself, the shifts, the offsets, any interstitial, any other dopant or host, or any other sort of junction.", "numerical_checks": "In 13 cases at such junctions, r²SCAN single points in VASP came within 0.02 eV of our DFT code's for one segregation energy each and any shift, and a finer k-mesh moved those by up to 0.02 eV. A longer search found no lower site for that energy. In eight more, with Li, Na, Cu, Br, Tl, Pb, Sc and Cd, r²SCAN in VASP came within 0.03 eV.", "limits": "This is one ordered interface at 0 K, with one dopant atom in each cell. It has no steps, dislocations, vacancies, clusters or second phases, which can dominate a real sample, and nothing tests whether so much of the dopant would dissolve.", "interface": "Calculated figures here are r²SCAN's, unless another method is named. The cell is a coherent (001) superlattice of 28 Å of GaAs and 28 Å of Al₀.₅Ga₀.₅As, in the zinc-blende structure, at r²SCAN's lattice constant of GaAs (a = 5.667 Å). The Al₀.₅Ga₀.₅As is compressed by 0.1% in the plane. The Al₀.₅Ga₀.₅As is an ordered stand-in for the random alloy, in which every As has two Al and two Ga neighbours. Its cations have the CuAu order, along an axis in the interface's plane. The two crystals share a plane of As at each interface, which is counted with the crystal below it. The atoms and the period were relaxed in r²SCAN from the ideal lattice's sites. No intermixed or stepped interface was tried, and there are no dislocations.", "definitions": "The segregation energy is that of the cell with Si on the lowest site found at the interface, less that with it on the lowest found in one side's interior, both in place of Al or Ga. It is negative where the dopant prefers the interface, which reaches from about 4.5 Å under the boundary to 3.6 Å over it. The boundary is the height at which GaAs, below, meets Al₀.₅Ga₀.₅As. The energies in sites count from that lowest site at the interface. Every cell is neutral and has one dopant, so in an interior too the dopants form a sheet. Its carriers can pass to the other side, 1 to 2 nm away, so that reference isn't a bulk crystal's at a set Fermi level. The shift is the rise that the dopant gives to the bands of Al₀.₅Ga₀.₅As against those of GaAs, from the electrostatic potential at each side's deep atoms, followed along its slope to the boundary. Only one of the cell's two interfaces is doped. An offset is the edge of Al₀.₅Ga₀.₅As less that of GaAs. Sites that replace different atoms are compared at the chemical potentials that the crystals GaAs and AlGaAs₂ set. It wasn't tried in place of As or as an interstitial, where it may lie lower.", "dopant_density_in_1e14_per_cm2": 1.56, "segregation_energy_eV": {"from the interior of GaAs": {"r2SCAN": 0.01, "HSE06": 0.0}, "from the interior of Al₀.₅Ga₀.₅As": {"r2SCAN": 0.0, "HSE06": 0.0}}, "band_offset_shift_eV": {"r2SCAN": null, "HSE06": null}, "lowest_site_at_the_interface": {"relaxed_in": "r2SCAN", "place": "the second atomic layer of GaAs", "sort": "in place of Ga", "height_over_the_boundary_A": -1.4, "neighbours": "4 As at 2.42 to 2.43 Å", "replaces_atom": 73}, "partition_energy_eV": {"inside Al₀.₅Ga₀.₅As less inside GaAs": {"r2SCAN": 0.01, "HSE06": 0.0}}, "band_offsets_eV": {"r2SCAN": {"clean": {"valence": -0.25, "conduction": 0.26}}, "HSE06": {"clean": {"valence": -0.25, "conduction": 0.24}}}, "at_a_lower_density_in_r2SCAN": {"dopant_density_in_1e14_per_cm2": 0.78, "segregation_energy_eV": {"from the interior of GaAs": 0.03, "from the interior of Al₀.₅Ga₀.₅As": -0.01}, "band_offset_shift_eV": null, "neighbours_at_the_interface": "4 As at 2.40 Å"}, "sites": [{"relaxed_in": "r2SCAN", "place": "the interior of GaAs", "sort": "in place of Ga", "height_over_the_boundary_A": -15.6, "neighbours": "4 As at 2.44 Å", "replaces_atom": 33, "counts_as_the_interface": false, "energy_eV": {"r2SCAN": -0.01, "HSE06": 0.0}}, {"relaxed_in": "r2SCAN", "place": "the eighth atomic layer of GaAs", "sort": "in place of Ga", "height_over_the_boundary_A": -9.9, "neighbours": "4 As at 2.43 to 2.44 Å", "replaces_atom": 49, "counts_as_the_interface": false, "energy_eV": {"r2SCAN": 0.0}}, {"relaxed_in": "r2SCAN", "place": "the fourth atomic layer of GaAs", "sort": "in place of Ga", "height_over_the_boundary_A": -4.2, "neighbours": "4 As at 2.42 Å", "replaces_atom": 65, "counts_as_the_interface": true, "energy_eV": {"r2SCAN": 0.0}, "band_offset_shift_eV": {"r2SCAN": null}}, {"relaxed_in": "r2SCAN", "place": "the second atomic layer of GaAs", "sort": "in place of Ga", "height_over_the_boundary_A": -1.4, "neighbours": "4 As at 2.42 to 2.43 Å", "replaces_atom": 73, "counts_as_the_interface": true, "energy_eV": {"r2SCAN": 0.0, "HSE06": 0.0}, "band_offset_shift_eV": {"r2SCAN": null, "HSE06": null}}, {"relaxed_in": "r2SCAN", "place": "the first atomic layer of Al₀.₅Ga₀.₅As", "sort": "in place of Ga", "height_over_the_boundary_A": 1.4, "neighbours": "4 As at 2.44 Å", "replaces_atom": 83, "counts_as_the_interface": true, "energy_eV": {"r2SCAN": 0.02}, "band_offset_shift_eV": {"r2SCAN": null}}, {"relaxed_in": "r2SCAN", "place": "the first atomic layer of Al₀.₅Ga₀.₅As", "sort": "in place of Al", "height_over_the_boundary_A": 1.4, "neighbours": "4 As at 2.42 to 2.43 Å", "replaces_atom": 81, "counts_as_the_interface": true, "energy_eV": {"r2SCAN": 0.0, "HSE06": -0.01}, "band_offset_shift_eV": {"r2SCAN": null, "HSE06": null}}, {"relaxed_in": "r2SCAN", "place": "the interior of Al₀.₅Ga₀.₅As", "sort": "in place of Ga", "height_over_the_boundary_A": 12.8, "neighbours": "4 As at 2.44 Å", "replaces_atom": 115, "counts_as_the_interface": false, "energy_eV": {"r2SCAN": 0.0, "HSE06": 0.0}}, {"relaxed_in": "r2SCAN", "place": "the interior of Al₀.₅Ga₀.₅As", "sort": "in place of Al", "height_over_the_boundary_A": 12.8, "neighbours": "4 As at 2.40 to 2.41 Å", "replaces_atom": 113, "counts_as_the_interface": false, "energy_eV": {"r2SCAN": 0.02}}], "change_in_an_electrons_potential_energy": {"about": "In r²SCAN, with the dopant on that lowest site: the median over the other atoms in slices of 4 Å, against the deep atoms of GaAs.", "height_over_the_boundary_A": [-26, -22, -18, -14, -10, -6, -1, 2, 6, 10, 14, 18, 22, 26, 28], "eV": [0.06, 0.05, 0.03, 0.0, -0.05, -0.17, -0.23, -0.2, -0.09, -0.02, 0.02, 0.04, 0.05, 0.06, 0.06]}, "why_null": ["For r²SCAN's shift, HSE06's shift, the lower density's shift and a shift in sites: the doped cell has a partly filled band or bent bands, so that the shift depends on where it's read."], "structures": {"about": "Cartesian positions in Å, both relaxed in r²SCAN. The doped one has the lowest site at the interface, and began from PET-MAD's relaxed structure. Atoms count from 1.", "cell": [[8.0147, 0.0, 0.0], [0.0, 8.0147, 0.0], [0.0, 0.0, 56.7324]], "boundary_z": 27.62, "clean": ["Ga 0.001 0.000 0.704", "Ga 4.008 4.008 0.704", "Ga 4.007 0.001 0.701", "Ga 0.001 4.008 0.701", "As 2.005 0.001 2.119", "As 6.013 4.009 2.119", "As 6.011 -0.002 2.119", "As 2.004 4.005 2.119", "Ga 2.004 2.003 3.536", "Ga 6.013 6.011 3.536", "Ga 2.005 6.011 3.534", "Ga 6.011 2.003 3.533", "As 4.008 2.004 4.951", "As 0.002 6.010 4.951", "As 4.009 6.010 4.951", "As 0.000 2.002 4.951", "Ga 0.001 -0.001 6.368", "Ga 4.008 4.007 6.368", "Ga 4.008 0.000 6.367", "Ga 0.001 4.006 6.367", "As 2.005 0.000 7.784", "As 6.012 4.008 7.785", "As 6.012 0.000 7.784", "As 2.005 4.006 7.784", "Ga 2.004 2.003 9.201", "Ga 6.012 6.011 9.202", "Ga 2.005 6.011 9.200", "Ga 6.010 2.004 9.200", "As 4.008 2.005 10.618", "As 0.001 6.011 10.617", "As 4.008 6.012 10.618", "As -0.001 2.004 10.617", "Ga -0.001 0.000 12.034", "Ga 4.007 4.008 12.035", "Ga 4.006 0.001 12.034", "Ga 0.000 4.008 12.034", "As 2.003 0.002 13.451", "As 6.010 4.010 13.451", "As 6.010 0.003 13.450", "As 2.003 4.009 13.451", "Ga 2.001 2.006 14.867", "Ga 6.009 6.014 14.867", "Ga 2.002 6.013 14.868", "Ga 6.008 2.006 14.867", "As 4.005 2.007 16.284", "As -0.002 6.013 16.284", "As 4.006 6.014 16.284", "As -0.003 2.006 16.284", "Ga -0.002 0.002 17.700", "Ga 4.005 4.010 17.701", "Ga 4.004 0.003 17.701", "Ga -0.003 4.010 17.700", "As 2.000 0.003 19.118", "As 6.008 4.011 19.118", "As 6.008 0.004 19.117", "As 2.000 4.010 19.117", "Ga 2.001 2.007 20.535", "Ga 6.008 6.015 20.534", "Ga 2.001 6.014 20.534", "Ga 6.008 2.007 20.534", "As 4.004 2.006 21.951", "As -0.003 6.013 21.950", "As 4.004 6.014 21.951", "As -0.003 2.007 21.951", "Ga -0.002 0.002 23.366", "Ga 4.005 4.010 23.366", "Ga 4.005 0.002 23.368", "Ga -0.003 4.010 23.368", "As 2.000 0.000 24.783", "As 6.007 4.008 24.783", "As 6.011 0.001 24.783", "As 2.003 4.008 24.783", "Ga 2.004 2.004 26.198", "Ga 6.011 6.012 26.198", "Ga 2.004 6.011 26.201", "Ga 6.012 2.004 26.201", "As 4.006 2.003 27.619", "As -0.002 6.011 27.619", "As 4.009 6.009 27.619", "As 0.003 2.003 27.619", "Al 0.002 -0.001 29.036", "Al 4.009 4.006 29.037", "Ga 4.009 -0.001 29.037", "Ga 0.001 4.007 29.036", "As 2.002 -0.002 30.456", "As 6.010 4.006 30.456", "As 6.015 -0.003 30.457", "As 2.007 4.004 30.457", "Al 2.006 2.000 31.876", "Al 6.012 6.009 31.876", "Ga 2.005 6.008 31.878", "Ga 6.013 2.002 31.878", "As 4.007 2.003 33.297", "As -0.002 6.010 33.297", "As 4.012 6.006 33.297", "As 0.006 1.998 33.297", "Al 0.002 -0.003 34.717", "Al 4.009 4.004 34.717", "Ga 4.010 -0.003 34.718", "Ga 0.001 4.005 34.717", "As 2.003 -0.001 36.137", "As 6.010 4.007 36.137", "As 6.016 -0.005 36.137", "As 2.008 4.002 36.137", "Al 2.005 2.001 37.557", "Al 6.012 6.008 37.557", "Ga 2.005 6.008 37.557", "Ga 6.012 2.001 37.558", "As 4.006 2.004 38.977", "As -0.002 6.011 38.977", "As 4.011 6.006 38.978", "As 0.004 1.999 38.977", "Al 0.000 -0.002 40.397", "Al 4.007 4.005 40.398", "Ga 4.007 -0.002 40.398", "Ga 0.000 4.005 40.397", "As 2.001 0.001 41.818", "As 6.008 4.009 41.818", "As 6.013 -0.004 41.818", "As 2.006 4.003 41.817", "Al 2.002 2.002 43.238", "Al 6.010 6.010 43.238", "Ga 2.002 6.010 43.238", "Ga 6.010 2.003 43.238", "As 4.003 2.006 44.658", "As -0.004 6.013 44.658", "As 4.008 6.008 44.658", "As 0.001 2.001 44.658", "Al -0.003 0.000 46.078", "Al 4.004 4.007 46.078", "Ga 4.004 0.000 46.078", "Ga -0.003 4.007 46.078", "As 1.998 0.004 47.498", "As 6.005 4.011 47.498", "As 6.011 -0.001 47.498", "As 2.003 4.006 47.498", "Al 2.001 2.005 48.918", "Al 6.008 6.012 48.918", "Ga 2.001 6.012 48.918", "Ga 6.008 2.005 48.918", "As 4.002 2.008 50.338", "As -0.005 6.015 50.338", "As 4.007 6.010 50.338", "As 0.000 2.002 50.338", "Al -0.002 0.001 51.759", "Al 4.005 4.009 51.759", "Ga 4.006 0.002 51.757", "Ga -0.002 4.008 51.757", "As 2.001 0.003 53.178", "As 6.008 4.012 53.178", "As 6.010 0.000 53.179", "As 2.003 4.006 53.179", "Al 2.003 2.005 54.598", "Al 6.010 6.013 54.598", "Ga 2.003 6.012 54.599", "Ga 6.010 2.006 54.599", "As 4.005 2.007 56.016", "As -0.002 6.013 56.016", "As 4.008 6.010 56.016", "As 0.000 2.003 56.016"], "doped": ["Ga -0.002 -0.004 0.697", "Ga 4.005 4.003 0.697", "Ga 4.005 -0.004 0.695", "Ga -0.003 4.003 0.695", "As 2.002 -0.002 2.113", "As 6.009 4.005 2.113", "As 6.008 -0.005 2.113", "As 2.001 4.002 2.113", "Ga 2.001 2.000 3.529", "Ga 6.009 6.007 3.529", "Ga 2.001 6.007 3.527", "Ga 6.009 2.000 3.527", "As 4.005 2.000 4.945", "As -0.002 6.007 4.946", "As 4.004 6.007 4.946", "As -0.003 2.000 4.945", "Ga -0.002 -0.004 6.361", "Ga 4.005 4.003 6.361", "Ga 4.005 -0.004 6.361", "Ga -0.002 4.003 6.361", "As 2.001 -0.003 7.779", "As 6.009 4.003 7.778", "As 6.009 -0.004 7.778", "As 2.001 4.003 7.779", "Ga 2.001 2.000 9.195", "Ga 6.009 6.007 9.192", "Ga 2.001 6.007 9.193", "Ga 6.009 2.000 9.194", "As 4.005 2.000 10.613", "As -0.003 6.007 10.610", "As 4.005 6.007 10.610", "As -0.003 2.000 10.613", "Ga -0.003 -0.005 12.027", "Ga 4.005 4.004 12.027", "Ga 4.005 -0.005 12.026", "Ga -0.003 4.004 12.026", "As 2.001 -0.005 13.444", "As 6.008 4.004 13.446", "As 6.009 -0.005 13.446", "As 2.001 4.004 13.444", "Ga 2.001 2.000 14.856", "Ga 6.008 6.007 14.861", "Ga 2.001 6.007 14.860", "Ga 6.008 1.999 14.860", "As 4.004 2.000 16.277", "As -0.002 6.007 16.280", "As 4.004 6.007 16.280", "As -0.002 1.999 16.277", "Ga -0.005 -0.004 17.693", "Ga 4.007 4.002 17.693", "Ga 4.006 -0.003 17.692", "Ga -0.004 4.001 17.692", "As 2.001 -0.006 19.112", "As 6.009 4.006 19.115", "As 6.008 -0.007 19.114", "As 2.001 4.005 19.112", "Ga 2.001 1.999 20.520", "Ga 6.008 6.007 20.540", "Ga 2.001 6.007 20.527", "Ga 6.008 1.999 20.518", "As 4.004 1.999 21.943", "As 0.010 6.008 21.963", "As 3.992 6.005 21.964", "As -0.002 1.999 21.943", "Ga -0.007 0.007 23.361", "Ga 4.009 3.992 23.361", "Ga 4.008 0.005 23.360", "Ga -0.006 3.994 23.360", "As 2.000 0.012 24.810", "As 6.007 4.010 24.776", "As 6.009 -0.012 24.776", "As 2.002 3.987 24.809", "Si 2.001 1.999 26.203", "Ga 6.009 6.006 26.200", "Ga 2.001 6.007 26.236", "Ga 6.008 1.999 26.160", "As 3.979 1.994 27.598", "As -0.009 6.008 27.622", "As 4.012 6.004 27.623", "As 0.024 2.004 27.597", "Al 0.014 -0.009 29.039", "Al 3.990 4.006 29.039", "Ga 3.995 -0.016 29.049", "Ga 0.008 4.014 29.049", "As 1.998 -0.004 30.463", "As 6.000 3.990 30.441", "As 6.018 0.007 30.441", "As 2.005 4.002 30.463", "Al 2.001 1.999 31.887", "Al 6.010 6.006 31.864", "Ga 2.002 6.006 31.894", "Ga 6.009 1.999 31.887", "As 4.003 2.001 33.298", "As -0.013 6.007 33.293", "As 4.016 6.005 33.293", "As 0.000 1.997 33.298", "Al -0.006 -0.007 34.718", "Al 4.008 4.005 34.718", "Ga 4.004 -0.006 34.723", "Ga -0.001 4.004 34.724", "As 1.995 -0.004 36.136", "As 6.006 4.004 36.137", "As 6.011 -0.007 36.137", "As 2.008 4.001 36.136", "Al 2.001 1.999 37.557", "Al 6.008 6.006 37.558", "Ga 2.001 6.006 37.561", "Ga 6.008 1.999 37.561", "As 4.001 2.000 38.977", "As -0.006 6.008 38.977", "As 4.007 6.004 38.977", "As 0.001 1.997 38.976", "Al -0.002 -0.005 40.397", "Al 4.004 4.002 40.397", "Ga 4.005 -0.005 40.399", "Ga -0.003 4.002 40.399", "As 1.998 -0.003 41.816", "As 6.004 4.005 41.816", "As 6.012 -0.007 41.816", "As 2.003 4.000 41.816", "Al 2.001 1.999 43.236", "Al 6.008 6.006 43.236", "Ga 2.001 6.006 43.237", "Ga 6.008 1.999 43.237", "As 4.002 2.001 44.656", "As -0.006 6.009 44.656", "As 4.007 6.004 44.656", "As 0.000 1.997 44.656", "Al -0.003 -0.005 46.075", "Al 4.005 4.003 46.075", "Ga 4.004 -0.005 46.075", "Ga -0.003 4.003 46.075", "As 1.998 -0.002 47.495", "As 6.006 4.005 47.495", "As 6.010 -0.007 47.495", "As 2.003 4.000 47.495", "Al 2.001 1.999 48.914", "Al 6.008 6.007 48.914", "Ga 2.001 6.007 48.914", "Ga 6.008 1.999 48.914", "As 4.002 2.002 50.334", "As -0.005 6.010 50.334", "As 4.007 6.004 50.334", "As 0.000 1.996 50.334", "Al -0.003 -0.004 51.754", "Al 4.005 4.003 51.754", "Ga 4.005 -0.004 51.752", "Ga -0.003 4.003 51.752", "As 2.000 -0.002 53.174", "As 6.007 4.006 53.174", "As 6.009 -0.006 53.174", "As 2.002 4.001 53.174", "Al 2.001 2.000 54.592", "Al 6.009 6.007 54.592", "Ga 2.001 6.007 54.592", "Ga 6.008 2.000 54.592", "As 4.004 2.001 56.010", "As -0.003 6.009 56.010", "As 4.006 6.005 56.010", "As -0.002 1.998 56.010"]}, "run_times": ["r²SCAN relaxation in our DFT code, 21 runs (160 atoms): 239 to 1,290 s each on 16 vCPUs (AMD EPYC).", "search of the dopant's sites with the learned potential PET-MAD (160 atoms): 217 s on 16 vCPUs (AMD EPYC).", "r²SCAN single point in our DFT code, 12 runs (2 to 160 atoms): 5 to 190 s each on 16 vCPUs (AMD EPYC).", "r²SCAN single point in our DFT code, 17 runs (160 atoms): 241 to 521 s each on 32 vCPUs (AMD EPYC).", "HSE06 single point in our DFT code, 10 runs (160 atoms): 170 to 224 s each on 32 vCPUs (AMD EPYC).", "HSE06 single point in our DFT code, 2 runs (2 to 8 atoms): 9 to 29 s each on 16 vCPUs (AMD EPYC).", "r²SCAN relaxation in our DFT code, 4 runs (320 atoms): 195 to 348 s each on 32 vCPUs (AMD EPYC).", "r²SCAN single point in our DFT code, 4 runs (320 atoms): 318 to 705 s each on 60 vCPUs (AMD EPYC).", "r²SCAN band edges of a bulk crystal in our DFT code, 4 runs (2 to 8 atoms): 2 to 16 s each on 16 vCPUs (AMD EPYC).", "HSE06 band edges of a bulk crystal in our DFT code, 2 runs (2 to 8 atoms): 8 to 33 s each on 16 vCPUs (AMD EPYC)."]}